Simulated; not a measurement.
{"formula": "MgHfF6", "space_group": "Fm-3m", "property": "relaxed structure and formation energy", "method": {"name": "r²SCAN", "program": "dft", "known_error": "On oxides and halides in our tests, it missed measured formation enthalpies by 0.07 eV per atom and volumes by 1% on average. Its competing phases and elements may have used any of our builds. Put on one zero, their energies agreed within 0.13 meV per atom in nine of ten, but about one magnetic run in fifty ended in another state."}, "notes": ["A learned potential took the relaxation's first steps, and DFT finished it. No distortion of lower symmetry was looked for, except any that an order of spins or orbitals brings, so the crystal may be unstable against one.", "The values with spin–orbit coupling rest on a further run, with no atom moved. All the others leave it out.", "The hull is built from a list of measured and predicted phases of these elements, in the same method. Most of those were relaxed by a learned potential and then loosely by DFT, which in a few left the potential's cell as it was.", "In our tests the cohesive energies of 22 transition metals missed by 0.4 eV per atom on average, and a compound carries its elements' errors in proportion.", "The formation energy is relative to hcp Mg, hcp Hf and F₂ molecules.", "The gap of a halide in r²SCAN is typically 25 to 35% too narrow, by our tests."], "structure": {"cell": {"a": 7.952}, "sites": [["Mg", "4a", 0, 0, 0], ["Hf", "4b", 0.5, 0.5, 0.5], ["F", "24e", 0.2486, 0, 0]], "relaxed_in": "r²SCAN", "before_relaxation": {"source": "a calculated one, made by putting other elements into a structure from the Materials Project or the Crystallography Open Database and relaxing it with the learned potential PET-OMat", "space_group": "Fm-3m", "cell": {"a": 8.024}, "sites": [["Mg", "4a", 0, 0, 0], ["Hf", "4b", 0.5, 0.5, 0.5], ["F", "24e", 0.2501, 0, 0]]}}, "values": {"formation_energy_eV_per_atom": -3.995, "energy_above_hull_meV_per_atom": 0, "cohesive_energy_eV_per_atom": 5.66, "band_gap_eV": 8.37, "gap_is_direct": true, "least_direct_gap_eV": 8.37, "density_g_per_cm3": 4.18, "volume_Å3_per_atom": 15.72, "magnetic_order": "none", "formation_energy_with_spin_orbit_eV_per_atom": -3.993, "band_gap_with_spin_orbit_eV": 8.36, "least_direct_gap_with_spin_orbit_eV": 8.36, "dimensions_of_bonding": 3, "is_polar": false, "nearest_neighbours_Å": {"Mg–F": 1.98, "Hf–F": 2.0}, "neighbours": {"Mg": "6 F at 1.98 Å [MgF₆ octahedron]", "Hf": "6 F at 2.00 Å [HfF₆ octahedron]", "F": "1 Mg at 1.98 Å and 1 Hf at 2.00 Å"}, "shortest_distances_of_other_pairs_Å": {"Mg–Hf": 3.98}, "lowest_mixture_of_other_formulas": [{"formula": "HfF4", "space_group": "P4_2/m", "share_of_atoms": 0.625, "formation_energy_eV_per_atom": -4.076, "structure_is_by_analogy": true}, {"formula": "MgF2", "space_group": "P4_2/mnm", "share_of_atoms": 0.375, "formation_energy_eV_per_atom": -3.835, "structure_is_from": "the Materials Project"}], "energy_above_that_mixture_meV_per_atom": -10}, "notes_on_the_results": {"notes": ["Through its 6 F, Mg shares corners with 6 Hf. Through its 6 F, Hf shares corners with 6 Mg.", "The HfF₄ in the mixture lies 6 meV per atom below a measured form, which is in space group C2/c (COD 1539700).", "Another structure of this formula, one built by analogy with a form of MgTiF₆, in space group R-3, lies 1 meV per atom below the crystal, which counts as a tie, and its volume is about 6% smaller.", "The relaxed crystal is itself among the listed phases, one built by analogy with a form of MgZrF₆.", "No moments survive from a start with parallel spins.", "The band gap is direct, at Γ."]}, "run_times": {"relaxation_and_ground_state": ["The learned potential PET-MAD, first guess at the structure, which DFT may not use (8 atoms): 13 s on 4 vCPUs (AMD EPYC).", "r²SCAN single point, 3 runs (8 atoms): from 4 s (4×4×4 k-mesh) to 7 s (7×7×7 k-mesh) on 4 vCPUs, summing to 16 s.", "r²SCAN relaxation (8 atoms, 4×4×4 k-mesh, 4 steps): 6 s on 4 vCPUs (Intel Xeon Platinum 8488C).", "r²SCAN single point with band energies, 2 runs (8 atoms, 4×4×4 k-mesh): 5 s (bands at 2 k-points) and 7 s (bands at 32 k-points) on 4 vCPUs (AMD EPYC).", "r²SCAN+SOC single point with band energies (8 atoms, 4×4×4 k-mesh, bands at 5 k-points): 6 s on 4 vCPUs (AMD EPYC).", "Together these used 3.5 vCPU-minutes."]}}